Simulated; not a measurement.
{"formula": "BaSnRuO6", "space_group": "P-31c", "property": "a calculation that gave no result", "of": {"calculation": "magnetocrystalline anisotropy", "settings": {"functional": "r2SCAN", "self-consistent": false}}, "method": {"name": "magnetocrystalline anisotropy, for the crystal as relaxed in r²SCAN", "program": "dft"}, "notes": ["The remaining notes are on the crystal's structure and ground state.", "The magnetic orders were compared without spin–orbit coupling, which is strong on Ru, and can change which is lowest.", "r²SCAN can choose the wrong magnetic order, or give one to a crystal that really has none."], "caution": "The crystal's structure or ground state is in some doubt; see the notes after the results.", "structure": {"cell": {"a": 5.354, "c": 11.311}, "sites": [["Ba", "2b", 0, 0, 0], ["Sn", "2c", "1/3", "2/3", 0.25], ["Ru", "2d", "2/3", "1/3", 0.25], ["O", "12i", 0.0203, 0.4035, 0.6513]], "relaxed_in": "r²SCAN", "starting_structure": "a calculated one from the Alexandria database"}, "ground_state": {"method": "r²SCAN", "program": "dft", "energy_above_hull_meV_per_atom": 86, "magnetic_order": "antiferromagnetic"}, "notes_on_the_results": {"notes": ["The anisotropy is not settled, since second variation couldn't be solved, and self-consistent runs alone aren't made for an order of so low a symmetry. The finest k-mesh has 45 points, with a smearing of 0.05 eV.", "The remaining notes are on the crystal's structure and ground state.", "In its magnetic order, a distortion strains the crystal by up to 2.4% and shifts atoms by up to 0.06 Å, which is averaged out in the structure that is given.", "Without a U, the gap in r²SCAN of a compound with moments on an open d shell can be several times too narrow."]}, "run_times": {"this_calculation": ["r²SCAN single point with force-theorem magnetic anisotropy, stopped by an error (36 atoms, 45 k-points, spin-polarised): 1.9 min on 16 vCPUs (AMD EPYC).", "r²SCAN single point (36 atoms, 45 k-points, spin-polarised): 42 s on 16 vCPUs (Intel Xeon).", "pymatgen, Ewald sums of magnetic dipoles: 1 s on 4 vCPUs (AMD EPYC).", "Together these used 42 vCPU-minutes."]}}